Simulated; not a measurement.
{"material": "amorphous Al₅₇Si₄₃ oxide", "family": "silicate glasses and oxynitrides", "design": {"base": "Si", "second": "Al", "second_percent": 57, "third": null, "third_percent": 0, "fourth": null, "fourth_percent": 0, "nitrogen": 0}, "nominal_atomic_percent": {"Al": 20.99, "O": 63.17, "Si": 15.84}, "method": "One cell of this glass, which learned potentials quenched from the melt and DFT then relaxed. One cell's values scatter about the glass's. Springs kept the hot anions from pairing. So fast a quench leaves more disorder than a real glass has, and the composition may really crystallise or unmix. VASP then calculated the cells in r²SCAN+rVV10 at one k-point, without spin. A cell counts as relaxed if no force is over 0.15 eV/Å. A learned potential proposes how the ions follow a strain or a field, and directions in which it slides are pinned. That can leave one cell's modulus a fifth too high. The moduli are Voigt's averages, an upper bound. Neighbours are counted within 1.32 times the cation's usual distance to its three nearest anions, and their means are over the cations. The mean bond length averages each kind of bond's median. The formation energy is from the elements' crystals and molecules, whose runs had their own cutoff and k-meshes, with no correction. The electrons' responses are plain r²SCAN's. The spectrum is of independent electrons on a finer mesh, with the empty bands raised by HSE06's shift. Tauc's line is fitted where α is 30,000 to 200,000 per cm, and no gap is given where it ends well below the cells' lowest transitions. The index is at 633 nm, from ε∞ in a finite field, with that spectrum's dispersion.", "check_against_measurements": {"summary": "Against measurements on dense films and bulk glasses of oxides and oxynitrides, this method's mean error, and its root-mean-square error in a change, were: density 1% low and 5% (45 cases); Young's modulus 18% low and 21% (29 cases); index 1% high and 3% (34 cases); dielectric constant κ 3% low and 37% (76 cases); Tauc gap 13% low and 23% (31 cases, and 1 with no value). Over amorphous materials of all sorts, they were 1% high and 2% for 50 bond lengths, and 1% high and 13% for 53 coordination numbers. No formation energy or thermal conductivity was compared.", "properties": {"density": {"bar": "met", "least_change_taken_as_resolved": "12%"}, "Young's modulus": {"bar": "missed, with an error in a change of 21% (23% among films), against a bar of 11% and 64% for predicting no change", "least_change_taken_as_resolved": "26%"}, "refractive index": {"bar": "missed, with an error in a change of 4.1% among films, against a bar of 3.5% and 19% for predicting no change", "least_change_taken_as_resolved": "7%"}, "dielectric constant κ": {"bar": "missed, with an error in a change of 37% (45% among films), against a bar of 15% and 90% for predicting no change", "least_change_taken_as_resolved": "45%"}, "Tauc gap": {"bar": "missed, with an error in a change of 23%, against a bar of 9% and 39% for predicting no change", "least_change_taken_as_resolved": "26%"}, "mean bond length": {"bar": "missed, with an error in a change of 2.7% among films, against a bar of 2% and 22% for predicting no change", "least_change_taken_as_resolved": "4%"}, "mean coordination number": {"bar": "missed, with an error in a change of 13% (15% among films), against a bar of 10% and 69% for predicting no change", "least_change_taken_as_resolved": "17%"}}}, "atoms_in_the_cell": {"Al": 22, "O": 65, "Si": 16}, "density_g_per_cm3": 2.589, "youngs_modulus_gpa": 92.611, "mean_coordination": 4.132, "mean_bond_length_angstrom": 1.723, "formation_energy_ev_per_atom": -3.073, "bulk_modulus_gpa": 70.535, "shear_modulus_gpa": 36.143, "failures": [], "structure_from_the_learned_potential": {"cubic_cell_side_angstrom": 11.031, "positions_angstrom": {"Al": [[10.19, 4.481, 6.961], [10.545, 9.577, 8.296], [6.469, 0.57, 8.161], [4.801, 6.978, 0.866], [9.124, 7.496, 5.791], [5.755, 5.783, 3.702], [10.381, 6.827, 8.452], [8.195, 1.491, 3.769], [9.637, 1.575, 8.731], [8.92, 10.77, 6.326], [10.734, 4.987, 1.917], [0.62, 7.004, 3.944], [4.976, 10.44, 0.602], [4.725, 1.846, 6.634], [9.089, 5.108, 4.047], [4.895, 8.262, 9.671], [6.042, 6.125, 8.861], [8.109, 2.72, 6.374], [7.723, 6.69, 2.233], [7.62, 8.608, 7.761], [3.291, 6.141, 5.458], [5.866, 8.151, 5.372]], "O": [[1.802, 5.742, 4.452], [8.759, 4.136, 5.523], [3.276, 6.624, 1.557], [7.958, 1.024, 9.197], [9.133, 5.627, 2.23], [7.528, 5.402, 9.222], [0.516, 8.224, 7.635], [6.368, 7.931, 8.765], [8.763, 1.293, 5.471], [5.147, 4.231, 3.88], [4.812, 6.817, 4.752], [2.223, 0.625, 3.166], [1.386, 3.29, 9.704], [0.263, 9.949, 9.801], [9.513, 9.193, 5.993], [8.306, 10.85, 3.331], [1.106, 8.348, 4.923], [4.233, 2.116, 2.729], [0.835, 10.38, 1.378], [3.786, 1.528, 5.242], [6.356, 3.328, 1.729], [2.996, 5.091, 8.69], [7.428, 10.328, 7.329], [10.184, 8.515, 0.674], [9.919, 6.136, 10.051], [8.311, 4.212, 0.279], [6.576, 1.979, 6.985], [1.673, 8.216, 0.214], [10.448, 1.727, 10.213], [9.327, 3.002, 7.711], [8.746, 2.818, 2.691], [2.753, 7.262, 6.638], [4.748, 0.292, 7.563], [0.724, 6.513, 2.105], [0.496, 3.902, 6.022], [7.383, 7.687, 6.239], [5.944, 0.125, 10.189], [1.568, 1.765, 0.823], [3.366, 4.552, 6.078], [3.826, 9.294, 8.883], [6.355, 9.072, 4.003], [2.426, 9.873, 6.752], [1.555, 5.702, 10.733], [3.391, 10.933, 0.86], [9.593, 6.221, 6.981], [10.974, 3.762, 0.81], [7.966, 8.549, 2.11], [9.208, 8.379, 8.588], [2.065, 3.099, 3.944], [10.038, 0.154, 7.692], [6.218, 10.612, 1.8], [5.027, 8.69, 0.341], [5.965, 6.423, 2.029], [0.396, 5.301, 8.289], [4.9, 6.516, 10.186], [9.963, 6.733, 4.437], [7.48, 6.063, 3.942], [10.841, 4.425, 3.607], [7.906, 1.526, 0.659], [4.948, 9.033, 6.478], [5.298, 5.368, 7.548], [8.144, 9.928, 10.865], [6.567, 2.035, 4.067], [4.223, 2.907, 7.875], [7.961, 7.029, 0.312]], "Si": [[8.49, 5.6, 10.458], [3.943, 9.86, 7.382], [3.074, 1.829, 3.844], [0.505, 9.337, 0.208], [1.847, 6.761, 0.869], [2.052, 0.418, 1.558], [1.691, 8.427, 6.438], [7.504, 0.392, 10.655], [5.587, 2.896, 3.115], [1.569, 4.843, 9.342], [8.612, 8.572, 0.562], [0.56, 2.603, 10.927], [7.894, 3.022, 1.313], [7.132, 9.868, 2.882], [3.963, 4.446, 7.563], [1.124, 4.193, 4.607]]}}, "structure_relaxed_by_dft": {"cubic_cell_side_angstrom": 11.014, "positions_angstrom": {"Al": [[10.156, 4.477, 6.947], [10.53, 9.571, 8.305], [6.463, 0.568, 8.151], [4.797, 6.939, 0.87], [9.082, 7.482, 5.762], [5.751, 5.77, 3.713], [10.357, 6.826, 8.422], [8.216, 1.481, 3.749], [9.621, 1.573, 8.722], [8.908, 10.752, 6.307], [10.711, 4.978, 1.915], [0.611, 7.005, 3.928], [4.965, 10.406, 0.601], [4.725, 1.843, 6.629], [9.076, 5.099, 4.044], [4.879, 8.231, 9.664], [6.042, 6.11, 8.836], [8.091, 2.718, 6.36], [7.712, 6.68, 2.234], [7.605, 8.6, 7.757], [3.28, 6.148, 5.447], [5.85, 8.147, 5.372]], "O": [[1.798, 5.749, 4.441], [8.744, 4.127, 5.514], [3.272, 6.578, 1.561], [7.943, 1.028, 9.187], [9.112, 5.611, 2.223], [7.533, 5.392, 9.187], [0.5, 8.219, 7.619], [6.353, 7.92, 8.759], [8.75, 1.291, 5.462], [5.181, 4.205, 3.906], [4.796, 6.817, 4.74], [2.209, 0.632, 3.174], [1.386, 3.287, 9.681], [0.268, 9.929, 9.804], [9.473, 9.178, 5.944], [8.329, 10.829, 3.297], [1.118, 8.345, 4.903], [4.223, 2.124, 2.713], [0.813, 10.371, 1.402], [3.789, 1.525, 5.235], [6.355, 3.338, 1.718], [2.985, 5.098, 8.66], [7.42, 10.313, 7.319], [10.171, 8.493, 0.693], [9.914, 6.15, 10.03], [8.317, 4.196, 0.26], [6.563, 1.977, 6.971], [1.686, 8.216, 0.249], [10.428, 1.725, 10.206], [9.308, 2.996, 7.701], [8.75, 2.825, 2.687], [2.736, 7.251, 6.638], [4.741, 0.296, 7.566], [0.716, 6.501, 2.101], [0.488, 3.904, 6.016], [7.351, 7.672, 6.246], [5.93, 0.108, 10.173], [1.586, 1.759, 0.812], [3.349, 4.552, 6.054], [3.809, 9.27, 8.882], [6.363, 9.067, 4.012], [2.407, 9.875, 6.756], [1.544, 5.711, 10.7], [3.379, 10.884, 0.885], [9.563, 6.216, 6.958], [10.976, 3.758, 0.814], [7.95, 8.531, 2.103], [9.192, 8.371, 8.574], [2.069, 3.11, 3.931], [10.016, 0.15, 7.685], [6.215, 10.585, 1.788], [5.011, 8.652, 0.353], [5.959, 6.402, 2.04], [0.378, 5.294, 8.267], [4.908, 6.482, 10.173], [9.947, 6.726, 4.423], [7.475, 6.059, 3.95], [10.826, 4.43, 3.604], [7.892, 1.516, 0.67], [4.917, 9.028, 6.465], [5.288, 5.375, 7.515], [8.141, 9.906, 10.838], [6.572, 1.988, 4.024], [4.21, 2.91, 7.861], [7.945, 7.006, 0.308]], "Si": [[8.49, 5.59, 10.432], [3.926, 9.856, 7.386], [3.073, 1.835, 3.84], [0.503, 9.321, 0.231], [1.845, 6.744, 0.871], [2.045, 0.414, 1.567], [1.68, 8.426, 6.429], [7.491, 0.387, 10.644], [5.592, 2.881, 3.102], [1.559, 4.842, 9.314], [8.6, 8.55, 0.555], [0.569, 2.598, 10.909], [7.895, 3.02, 1.307], [7.136, 9.853, 2.879], [3.954, 4.447, 7.54], [1.128, 4.197, 4.605]]}}, "run_times": ["melt and quench on the learned potential PET-MAD-S 1.6, 3 runs (103 atoms): 3,483 to 9,399 s each on 4 vCPUs (AMD EPYC, Intel Xeon).", "r²SCAN+rVV10 relaxation in VASP, 6 runs (98 to 103 atoms): 184 to 324 s each on 16 vCPUs (AMD EPYC, Intel Xeon).", "r²SCAN response to a field in VASP, 4 runs (98 to 103 atoms): 672 to 930 s each on 16 vCPUs (AMD EPYC, Intel Xeon).", "r²SCAN+rVV10 force constants in VASP, 4 runs (98 to 103 atoms): 331 to 499 s each on 16 vCPUs (AMD EPYC, Intel Xeon).", "r²SCAN+rVV10 elastic constants in VASP, 6 runs (98 to 103 atoms): 525 to 809 s each on 16 vCPUs (AMD EPYC, Intel Xeon).", "HSE06 levels in VASP, 4 runs (98 to 103 atoms): 75 to 126 s each on 16 vCPUs (AMD EPYC, Intel Xeon).", "r²SCAN optical spectrum in VASP, 4 runs (98 to 103 atoms): 328 to 542 s each on 16 vCPUs (AMD EPYC, Intel Xeon).", "melt and quench on the learned potential PET-MAD-S 1.6 (with VASP's single points, to correct its pressure), 3 runs (98 to 103 atoms): 2,714 to 5,509 s each on 4 vCPUs (AMD EPYC, Intel Xeon)."]}